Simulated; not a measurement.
{"formula": "SrRuO3", "space_group": "Cmmm", "property": "Mössbauer parameters", "of": {"nucleus": "99Ru"}, "method": {"name": "r²SCAN", "program": "dft", "known_error": "In our tests its isomer shifts missed 11 measured ones by 0.06 mm/s on average, of a range of 1.9."}, "notes": ["The parameters are for atoms at rest. Velocities are for the γ ray of 89.4 keV. The coupling is eQVzz, for the excited level's tabulated quadrupole moment Q of +231 mb (Stone, IAEA, INDC(NDS)-0833, 2021).", "The hyperfine field rests on the calculated magnetic order, leaves out its orbital and dipolar parts, which can be as large, and isn't given as a value. In our tests on two oxides, with parallel spins, it was 0.9 and 2.9 times the measured one.", "The isomer shift is against Ru metal, from the density at the nucleus by a straight line that is fitted to the measured shifts of 11 sites. Four of those are complex ions, which we calculated in salts of our own choice. We haven't compared this nucleus's calculated couplings with measured ones.", "The gradients are those of the magnetic state, whose order, uneven filling of the orbitals or slight distortion can give a site a gradient or an asymmetry that the structure's symmetry forbids.", "The gradient at Ru depends on how its open d shell is filled, which spin–orbit coupling, left out here, can change. In our tests on four salts of Fe with nearly degenerate d orbitals, the splittings were mostly 1.6 to 3 times too large.", "The remaining notes are on the crystal's structure and ground state.", "Without a U, r²SCAN can turn an insulating oxide or halide with moments into a metal.", "r²SCAN can give a metal moments that are too large, or that the real one lacks, and can choose the wrong order."], "caution": "The crystal's structure or ground state is in some doubt; see the notes after the results.", "structure": {"cell": {"a": 5.561, "b": 11.157, "c": 3.88}, "sites": [["Sr", "4i", 0, 0.1479, 0], ["Ru", "4j", 0, 0.3881, 0.5], ["O", "4f", 0.25, 0.25, 0.5], ["O", "4h", 0.2266, 0, 0.5], ["O", "4i", 0, 0.3728, 0]], "relaxed_in": "r²SCAN", "starting_structure": "a calculated one from the Alexandria database"}, "values": {"sites": {"Ru": {"isomer_shift_mm_per_s": -0.28, "quadrupole_coupling_mm_per_s": -1.47, "Vzz_1e21_V_per_m2": -19.0, "asymmetry": 0.02, "Vzz_axis": "along c (towards a neighbouring O)", "contact_hyperfine_field_T": null}}}, "ground_state": {"method": "r²SCAN", "program": "dft", "energy_above_hull_meV_per_atom": 96, "magnetic_order": "antiferromagnetic"}, "notes_on_the_results": {"notes": ["At Ru the calculation gives a contact hyperfine field of size 16.2 T.", "By Löwdin's projections, Ru's d orbitals hold 6.30 electrons, and dxy + dx²−y² − (dxz + dyz)/2 − dz² is −0.32, with z along the axis of Vzz. These counts move charge from anions to cations, so they compare only between sites with like neighbours, and to about 0.03 electron. A positive imbalance makes Vzz more positive, but uneven p orbitals, which aren't counted, often outweigh it.", "The remaining notes are on the crystal's structure and ground state.", "The crystal lies 96 meV per atom above another structure of this formula, one from the Materials Project in space group Pnma.", "The ground state leaves out spin–orbit coupling, which is strong on Ru, and can change or remove the moments, and with them the order and any gap."]}, "run_times": {"this_property": ["r²SCAN single point with electric field gradients, 2 runs (20 atoms, spin-polarised): 60 s (378 k-points) and 84 s (800 k-points) on 16 vCPUs (AMD EPYC).", "r²SCAN single point (20 atoms, 378 k-points, spin-polarised): 88 s on 16 vCPUs (AMD EPYC).", "Together these used 62 vCPU-minutes."]}}